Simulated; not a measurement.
{"formula": "YSnSe", "space_group": "I4/mmm", "property": "electric field gradients and quadrupole couplings", "method": {"name": "r²SCAN+rVV10", "program": "dft", "known_error": "In our tests on 74 crystals, 83 quadrupole couplings of various elements lay typically 10% from the measured ones, and within 25% four times in five, though small ones can be far off."}, "notes": ["The gradients are for atoms at rest. Vzz is the tensor's principal value of largest size.", "Spin–orbit coupling is left out, which can move the gradients at and beside Sn. In our tests it moved some heavy elements' by next to nothing, and Bi's in Bi₂Se₃ by over half."], "caution": "Some of these results are doubtful; see the notes after them.", "structure": {"cell": {"a": 4.049, "c": 18.355}, "sites": [["Y", "4e", 0, 0, 0.1515], ["Sn", "4c", 0, 0.5, 0], ["Se", "4e", 0, 0, 0.3116]], "relaxed_in": "r²SCAN+rVV10", "starting_structure": "a calculated one from the Alexandria database"}, "values": {"sites": {"Y": {"Vzz_1e21_V_per_m2": -0.47, "asymmetry": 0.0}, "Sn": {"Vzz_1e21_V_per_m2": -17.2, "asymmetry": 0.39}, "Se": {"Vzz_1e21_V_per_m2": -6.35, "asymmetry": 0.0, "Vzz_axis": "along c (towards a neighbouring Y)"}}}, "ground_state": {"method": "r²SCAN+rVV10", "program": "dft", "energy_above_hull_meV_per_atom": 40, "magnetic_order": "none"}, "notes_on_the_results": {"notes": ["By Löwdin's projections, Se's p orbital along the axis of Vzz holds 1.61 electrons, and the two across it 1.56 each on average. These counts move charge from anions to cations, so they compare only between sites with like neighbours, and to about 0.03 electron. In our tests an imbalance of under 0.2 electron followed the gradient poorly.", "At Y and Sn, a coarser mesh of k-points may change the gradient by up to a quarter, or by 0.04 × 10²¹ V/m² where it is small."]}, "run_times": {"this_property": ["r²SCAN+rVV10 single point with electric field gradients, 2 runs (6 atoms): 12 s (2,700 k-points) and 12 s (1,600 k-points) on 16 vCPUs (Intel Xeon).", "r²SCAN+rVV10 single point (6 atoms, 576 k-points): 27 s on 4 vCPUs (Intel Xeon).", "Together these used 8.2 vCPU-minutes."]}}